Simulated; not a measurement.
{"property": "adsorption energy", "adsorbate": "TiF4", "adsorbate_name": "titanium tetrafluoride", "adsorbate_formula": "F4Ti", "surface": "bare C54-TiSi₂(001)", "series": ["Adsorption of compounds of Ti on bare C54-TiSi₂(001), changing the ligands", "Adsorption of the compounds MF4 on bare C54-TiSi₂(001), changing the central atom M", "Adsorption of TiF4 on bare silicides and aluminides, changing the compound"], "definition": "The energy of the slab with one adsorbate, less those of the relaxed clean slab and the free adsorbate, so that a negative one means binding. It has no zero-point, thermal or spin–orbit term.", "method": "Plane-wave PAW DFT, with a dipole correction and Gaussian smearing of 0.2 eV, extrapolated to none. r²SCAN+rVV10 relaxed the slabs at a cutoff of 570 eV with a shifted 2×2 mesh, and their energies are single points with a Γ-centred 3×3 mesh. rev-vdW-DF2, vdW-DF2 and optB88-vdW each relaxed the lowest structure and its references again, with no search of its own (so a looser form may be lower in it) and with the slab scaled to its own lattice, at 510 eV (570 for vdW-DF2 and optB88-vdW). The free adsorbate is in a box, at Γ with 0.01 eV of smearing. The DFT code's cutoffs are the middle of a smooth edge, and its single points have its search for lower electronic states. The slab's runs have no spin, and that with the adsorbate was tested for a magnetic state.", "slab": "The slab was cut from the bulk crystal, with 4 atomic layers. The lowest 2 are held at the bulk's places. Its cell has 32 Ti and 64 Si, and one adsorbate on one side, which is 0.64 per nm².", "search": "The learned potential PET-MAD with D3 and another learned potential proposed poses from 208 starts and 48 further moves. DFT took a few steps in 9 trials, and went on to relax 3. The search was for the whole molecule, and didn't look for its reactions, whose products may lie much lower. Starts were put in contact, so a barrier may lie between the gas and a structure here.", "known_errors": "This sort of face wasn't checked against measurements. On others r²SCAN+rVV10 mostly bound small adsorbates too strongly, with mean errors of 23% for atoms, radicals and CO on bare metals, 31% for other molecules there and 41% on bare conducting compounds. Against the RPA on its own structures, on Cu, Ru, Mo and TiN, r²SCAN+rVV10 bound molecules more strongly by 0.42 eV on average (44%, in 38 cases), and atoms and radicals by 0.45 eV (12%, in 17). rev-vdW-DF2 did so by 21% and 13%. In 70 random cases, two searches that were at least as thorough as this one differed by over 0.05 eV in five (by up to 1.2 eV, or about 50%), and in a sixth only one of them found a minimum with the molecule whole. So a lower structure is missed in a few per cent or more. In 25 cases, 1.3 to 2 times the area moved the energy by 0.02 eV on average (1%), and 0.19 at most. On ten metallic faces two more held layers moved CO's and O's energies by 0.06 eV on average (2%), and by 0.13 at most.", "notes": ["This four-layer slab takes a slight (2×1) distortion, which is calculated and not a measured one.", "The energies here count from a higher, metastable form."], "adsorption_energy_eV": {"r²SCAN+rVV10": -2.75, "rev-vdW-DF2": -2.45, "vdW-DF2": null, "optB88-vdW": -2.59}, "why_null": {"vdW-DF2": "The slab doesn't keep its form in that functional, where atoms of the clean one moved by up to 1.1 Å."}, "agreement": "The 3 functionals agree on the sign. They span 0.30 eV, or 11% of r²SCAN+rVV10's value.", "log10_of_the_desorption_rate_per_s": {"about": "Only an estimate, which takes the binding energy for the barrier. Its prefactor of 1e16 per second is assumed, and could be off by two or three powers of ten. Each 0.1 eV of error in the energy is about another, and r²SCAN+rVV10 mostly binds too strongly, so the true rate is probably higher, and may lie outside the range. A reaction may come first.", "150 °C": {"r²SCAN+rVV10": -17, "range_over_the_functionals": [-17, -13]}, "300 °C": {"r²SCAN+rVV10": -8, "range_over_the_functionals": [-8, -6]}}, "in_r²SCAN+rVV10": {"geometry": {"about": "A bond here is a distance within 0.4 Å of the sum of two covalent radii, or 0.3 Å with H.", "binding": "2 of its F are each bonded to 1 Ti of the surface; its Ti is bonded to 2 Si of the surface.", "bonds_to_the_surface": {"adsorbate F (which had bonds to 1 Ti) to surface Ti": {"ang": [1.96, 1.96], "bond_index_ICOBI": [0.44, 0.44]}, "adsorbate Ti (which had bonds to 4 F) to surface Si": {"ang": [2.64, 2.64], "bond_index_ICOBI": [0.41, 0.41]}}, "height_of_its_lowest_F_over_the_outermost_Si_and_Ti_ang": 2.1, "its_most_changed_bonds_free_and_adsorbed_ang": {"Ti–F": [[1.748, 2.018], [1.748, 2.017], [1.748, 1.798], [1.748, 1.798]]}, "largest_move_in_the_slab_but_for_H_ang": {"Si": 0.22}, "shortest_distance_to_its_periodic_images_ang": 9.0}, "parts_of_the_energy_eV": {"straining_the_slab": 0.39, "straining_the_adsorbate": 2.81, "joining_the_two_in_those_shapes": -5.95}, "rVV10's_term_within_the_whole_eV": -0.31, "bader_charges_e": {"net_on_the_adsorbate's_atoms": -0.73, "at_its_closest_bonds_before_and_after": {"adsorbate F (which had bonds to 1 Ti)": [-0.61, -0.74], "surface Ti": [1.23, 1.43], "adsorbate Ti (which had bonds to 4 F)": [2.42, 2.08], "surface Si": [-0.58, -0.7]}}, "dipole_of_the_free_adsorbate_debye": 0.0, "work_function_clean_and_covered_eV": [3.84, 4.57], "d_band_centre_of_the_clean_site_from_the_fermi_level_eV": {"Ti": 0.96}, "vibrations": {"about": "Harmonic and unscaled. The slab is fixed but for atoms bonded to the adsorbate (unless 6.5 or more times as heavy as their partner), so some modes are partly the slab's. The zero-point change is with all of it fixed. The adsorbed list has only modes with over 12% of their kinetic energy on the adsorbate, so it may lack the Si–Ti stretching against the surface, in which mostly the slab's lighter atom moves. Modes against the surface are rough, and those under 100 cm⁻¹ aren't listed.", "free_per_cm": [801, 798, 798, 707, 214, 213, 213, 188, 188], "adsorbed_per_cm": [688, 627, 491, 476, 375, 346, 320, 253, 242, 224, 211, 197, 194, 182, 177, 161, 161, 152, 141, 102], "change_of_zero_point_energy_on_adsorption_eV": 0.0}, "other_relaxed_structures": [{"binding": "2 of its F are each bonded to 1 Ti of the surface; its Ti is bonded to 2 Si of the surface.", "closest_bonds": ["adsorbate F (which had bonds to 1 Ti) to surface Ti, 1.95 Å", "adsorbate F (which had bonds to 1 Ti) to surface Ti, 1.95 Å"], "energy_from_the_same_zero_eV": -2.68}, {"binding": "Its Ti is bonded to 2 Si of the surface; 3 of its F are each bonded to 1 Ti of the surface. Within the slab 3 Si–Si and 4 Si–Ti bonds opened and 2 Si–Ti and 3 Si–Si bonds formed.", "closest_bonds": ["adsorbate Ti (which had bonds to 4 F) to surface Si, 2.50 Å", "adsorbate F (which had bonds to 1 Ti) to surface Ti, 1.98 Å"], "energy_from_the_same_zero_eV": -2.65}], "structure": {"about": "In Å, from the slab's nearest atom, with z along the outward normal.", "cell_ang": [[12.547, 0.0, 0.0], [-1.763, 12.492, 0.0], [0.0, 0.0, 23.0]], "adsorbate": ["Ti 0.44 2.26 2.01", "F -0.05 0.30 1.93", "F 1.96 1.94 2.91", "F -1.09 2.57 2.92", "F 0.92 4.22 1.93"], "nearest_atoms_of_the_slab": ["Ti 0.00 0.00 0.00", "Ti 0.87 4.52 0.00", "Si -0.99 2.57 -0.19", "Si 1.86 1.95 -0.19", "Si 3.71 3.88 -0.21", "Si -2.83 0.63 -0.21", "Si 0.08 7.03 -0.19", "Si 0.80 -2.52 -0.19", "Si -1.93 5.11 -0.21", "Si 2.81 -0.60 -0.21", "Si 2.64 6.90 -0.21", "Si -1.77 -2.38 -0.21"]}}, "as_the_other_functionals_relaxed_it": {"rev-vdW-DF2": {"lattice_longer_by_percent": 0.6, "bond_from_its_F_to_Ti_ang": 1.96}, "optB88-vdW": {"lattice_longer_by_percent": 1.0, "bond_from_its_F_to_Ti_ang": 1.97}}, "orbital_levels_from_the_vacuum_eV": {"about": "An empty level within 1.2 eV of the vacuum is left out.", "r²SCAN+rVV10": {"free_adsorbate": {"highest_filled": -10.9, "lowest_empty": -3.96}}}, "runs_below": "They are those on the slab with its adsorbate, and any that ran out of memory. The references' had like inputs, and are left out with their warnings. The first steps were stopped after six on purpose, which the DFT code can call a failure.", "run_times": ["relaxations with a learned potential, and not DFT (101 atoms): 22 s on one shared H100.", "search for poses with the learned potential PET-MAD-S 1.6.0 and D3 (101 atoms): 704 s on 16 vCPUs (Intel Xeon).", "r²SCAN+rVV10 first steps from several poses in the DFT code, 3 runs (101 atoms): 168 to 728 s each on 8 vCPUs (AMD EPYC).", "r²SCAN+rVV10 relaxation (101 atoms): 145 s on 8 vCPUs (AMD EPYC).", "r²SCAN+rVV10 forces at displaced structures, for vibrations, in the DFT code (101 atoms): 3,994 s on 8 vCPUs (AMD EPYC).", "r²SCAN+rVV10 single point (101 atoms): 1,313 s on 16 vCPUs (AMD EPYC).", "r²SCAN+rVV10 single point, 2 runs (101 atoms): 390 to 421 s each on 8 vCPUs (AMD EPYC).", "run in the DFT code that needed more memory: 457 s on 8 vCPUs (AMD EPYC).", "rev-vdW-DF2 relaxation (101 atoms): 196 s on 8 vCPUs (AMD EPYC).", "rev-vdW-DF2 single point (101 atoms): 107 s on 8 vCPUs (AMD EPYC).", "vdW-DF2 relaxation (101 atoms): 449 s on 8 vCPUs (AMD EPYC).", "vdW-DF2 single point (101 atoms): 184 s on 8 vCPUs (AMD EPYC).", "optB88-vdW relaxation (101 atoms): 221 s on 8 vCPUs (AMD EPYC).", "optB88-vdW single point (101 atoms): 120 s on 8 vCPUs (AMD EPYC)."]}